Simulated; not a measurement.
{"material": "amorphous Si₆₂Zr₂₃B₁₅ oxide", "nominal_atomic_percent": {"B": 5.13, "O": 65.81, "Si": 21.2, "Zr": 7.86}, "how_its_cells_were_made": "The learned potential PET-MAD-S 1.6 cooled 6 melts of about 100 atoms (starting temperature 4200 to 4500 K) at 110 to 120 K/ps, with its pressure corrected to DFT's, to 45% of their starting temperature, and then to 300 K in a few ps. VASP, in r²SCAN+rVV10 without spin, then relaxed each glass's atoms and volume at 0 K. Springs kept the hot anions from pairing. So fast a quench leaves more disorder than a real glass has, and the composition may really crystallise or unmix.", "caution": "Some of these results are doubtful; see the notes after them.", "cells": 6, "density": {"method": "The volume that VASP's r²SCAN+rVV10 gave after the learned potential's quench.", "known_error": "It was 4% from the measured density (root mean square) in 45 oxide glasses and dense films.", "caution": "Some of these results are doubtful; see the notes after them.", "g_per_cm3": 2.85, "notes_on_the_results": {"caution": ["In cell 6, 7.8% of the volume lies over 2.2 Å from any atom, where another cell of this glass has 2%. Such holes can put the density, the conductivity and the dielectric constants far under a dense film's."]}}, "thermal_conductivity": {"method": "Calculated by the harmonic theory of Allen and Feldman, in r²SCAN+rVV10 without spin, by our plane-wave PAW DFT code. That relaxed each cell's atoms again at its volume, to 0.003 eV/Å, and found its force constants by perturbation theory, at 500 eV and Γ. They were interpolated to 4×4×4 wavevectors, with the long-ranged forces of the Born charges. A mode's diffusivity sums its couplings to the others by the heat flux, and we gave that sum's delta function a Gaussian's standard deviation of 1.4 to 1.5 meV, which is four spacings of the lower half of the modes. The modes have Bose–Einstein statistics, and the structure is frozen at every temperature. Anharmonicity, the long free paths of sound waves, any electrons' heat and a film's interfaces are left out.", "known_error": "It usually reads low, and it failed its check on films. For about 55 bulk oxide glasses at room temperature, it gave a median 0.8 of the measured value, and 0.65 to 1.1 for eight in ten. About a quarter of those were measured as diffusivities, which we multiplied by our own heat capacities. For 19 oxide and nitride films the median was 0.8 too, but that range was 0.5 to 1.6, and it predicted the changes between one laboratory's films no better than assuming none. In–Zn and In–Ga–Zn oxides read 0.45 to 0.75, and no oxide of Hf or Zr could be checked. Other temperatures are nearly unchecked, and the cold values can be much lower still, as Si₃N₄'s was at 100 K.", "numerical_tests": "In tests on three to fourteen oxide cells each, other k-points, a higher cutoff or HSE06 moved the value at 300 K by under 2%. Twice the atoms moved Al₂O₃'s by 2%, and SiO₂'s by −1 ± 8%. VASP's force constants, with our own sum, agreed within 3% in two cells.", "at_300_k_w_per_m_k": 0.724, "its_standard_error_over_the_cells": 0.02, "by_cell_at_300_k_w_per_m_k": {"1": 0.727, "2": 0.77, "3": 0.784, "4": 0.666, "5": 0.715, "6": 0.682}, "thermal_diffusivity_at_300_k_mm2_per_s": 0.4, "by_temperature_w_per_m_k": {"100 K": 0.385, "150 K": 0.518, "200 K": 0.608, "250 K": 0.674, "300 K": 0.724, "400 K": 0.794, "500 K": 0.838, "600 K": 0.867}}, "minimum_thermal_conductivity": {"method": "Cahill and Pohl's formula, for comparison, with the speeds of sound from Voigt's averages of VASP's r²SCAN+rVV10 elastic constants. For those a learned potential proposed how the ions follow a strain.", "known_error": "For about 75 oxides and nitrides, the value at 300 K was a median 1.0 times the measured one, and 0.7 to 1.6 for eight in ten. Such cells' Young's moduli average about a fifth under the measured ones, so the speeds are probably a tenth low.", "longitudinal_and_transverse_speeds_km_per_s": [5.17, 3.05], "at_300_k_w_per_m_k": 0.96, "at_high_temperature_w_per_m_k": 1.1}, "thermodynamics": {"method": "Our harmonic sums over the same r²SCAN+rVV10 modes of our DFT code, at constant volume.", "known_error": "They weren't checked against measurements. They leave out anharmonicity, expansion, the glass transition and the configurational entropy.", "heat_capacity_j_per_g_k": {"100 K": 0.241, "150 K": 0.369, "200 K": 0.475, "250 K": 0.563, "300 K": 0.636, "400 K": 0.746, "500 K": 0.82, "600 K": 0.87}, "vibrational_entropy_at_300_k_j_per_k_and_mole_of_atoms": 15.3, "zero_point_energy_mev_per_atom": 99.0}, "vibrations": {"method": "Our sums over the same harmonic r²SCAN+rVV10 modes and Allen–Feldman diffusivities of our DFT code, with the cells pooled. A participation ratio is 1 where all atoms share a mode's energy equally.", "known_error": "They weren't checked against measurements. In four cells of various glasses, VASP's wavenumbers agreed within about 5 cm⁻¹ (root mean square). So small a cell describes the lowest band poorly, and overstates a localised mode's participation ratio.", "columns": ["per cent of the modes", "their mean diffusivity in mm²/s", "per cent of the conductivity at 300 K", "their mean participation ratio at Γ", "per cent of the infrared intensity at Γ, by the Born charges of every cell"], "by_wavenumber_per_cm": {"0 to 100": [7.1, 0.775, 21.9, 0.39, 0.2], "100 to 200": [13.0, 0.566, 28.5, 0.42, 1.1], "200 to 300": [12.8, 0.422, 19.4, 0.42, 2.7], "300 to 400": [12.2, 0.307, 12.0, 0.41, 5.7], "400 to 500": [11.0, 0.268, 8.2, 0.38, 8.8], "500 to 600": [7.3, 0.196, 3.4, 0.29, 5.5], "600 to 700": [6.1, 0.163, 1.9, 0.21, 5.8], "700 to 800": [5.5, 0.196, 1.6, 0.25, 5.4], "800 to 900": [4.9, 0.113, 0.7, 0.16, 8.0], "900 to 1000": [5.3, 0.147, 0.7, 0.15, 17.0], "1000 to 1100": [6.5, 0.223, 1.0, 0.17, 17.7], "1100 to 1200": [4.5, 0.213, 0.5, 0.14, 9.0], "1200 to 1300": [1.4, 0.145, 0.1, 0.06, 3.7], "1300 to 1400": [1.4, 0.123, 0.0, 0.04, 5.6], "1400 to 1500": [0.9, 0.122, 0.0, 0.04, 3.1], "1500 to 1600": [0.1, 0.033, 0.0, 0.03, 0.5], "2000 to 2100": [0.1, 0.031, 0.0, null, 0.0]}}, "dielectric_response": {"method": "Perturbation theory in r²SCAN+rVV10 by our DFT code, on a shifted 2×2×2 mesh, with the ions' part from the harmonic modes at Γ. One soft mode can dominate that part in a cell, so these are medians over every cell.", "known_error": "These weren't themselves checked against measurements. In 356 oxide cells both constants were a median 2% above those of a method in VASP, whose static constant erred by about 25% against measured oxides. That one was 1.6 to 1.8 times too high for five of nine films with much La or Zr, and only 0.4 to 0.6 of the four highest measured constants, those of Nb₂O₅, SrTa₂O₆, LaLuO₃ and a bismuth borate.", "electronic_dielectric_constant": 2.61, "static_dielectric_constant": 6.2, "mean_born_charges_e": {"B": 2.35, "O": -1.81, "Si": 3.39, "Zr": 4.44}}, "notes_on_the_results": {"caution": ["In these cells, as last relaxed in r²SCAN+rVV10 by our DFT code, boron has only two neighbours within 2 Å at 1 of 30 sites. The learned potential's fast quench often leaves such atoms, which a real glass needn't have. In r²SCAN+rVV10, cells with them typically have a harmonic mode at 1,800 to 2,100 cm⁻¹, which cells without them lack."]}, "run_times": ["r²SCAN+rVV10 relaxation, perturbation theory with a field and Allen–Feldman sums in our DFT code, 6 runs (97 to 102 atoms): 383 to 507 s each on 16 vCPUs (AMD EPYC)."]}